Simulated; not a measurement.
{"property": "adsorption energy beyond DFT", "adsorbate": "Hacac", "adsorbate_name": "acetylacetone (enol)", "adsorbate_formula": "C5H8O2", "surface": "TiN(111), with a full layer of NH in the places of the next N", "series": ["Adsorption of the β-diketones on TiN(111), with a full layer of NH in the places of the next N, changing the end groups", "Adsorption of Hacac on NHx-ended nitrides, changing the nitride", "Adsorption of Hacac on TiN(111), changing how the surface is ended"], "definition": "The energy of the slab with one adsorbate, less those of the relaxed clean slab and the free adsorbate, so that a negative one means binding. It has no zero-point, thermal or spin–orbit term.", "slab": "The slab was cut from the bulk crystal, with 7 atomic layers, of which 4 are Ti. The lowest 3 are held at the bulk's places. A held layer of O covers its back. Its cell has 48 Ti, 48 N, 12 H and 12 O, and one adsorbate on one side, which is 1.08 per nm².", "structures": "A value beyond DFT is from single points on r²SCAN+rVV10's lattice and structures, and not at its own minimum. The structure with the adsorbate is the lowest found in which it stays whole, from poses that learned potentials proposed. No atom of it is within bonding distance of the surface, and it has no ordinary hydrogen bond.", "methods": {"RPA": "Exact exchange and the RPA's correlation on PBEsol's orbitals, with PAW, cutoffs of 570 eV for the orbitals and 200 eV for the response, and the DFT code's own corrections for that cutoff and for the mesh. It takes the whole slab, without spin, in a cell 26 Å high, with a shifted 2×2 mesh, and the free adsorbate in a box. The slab has Fermi–Dirac smearing of 0.1 eV.", "the functionals": "Plane-wave PAW DFT, with a dipole correction and Gaussian smearing of 0.2 eV, extrapolated to none. r²SCAN+rVV10 relaxed the slabs at a cutoff of 570 eV with a shifted 2×2 mesh, and their energies are single points with a shifted 3×3 mesh. rev-vdW-DF2 and vdW-DF2 each relaxed the lowest structure and its references again, with no search of its own (so a looser form may be lower in it) and with the slab scaled to its own lattice, at 510 eV (570 for vdW-DF2). The free adsorbate is in a box, at Γ with 0.01 eV of smearing, relaxed from a conformer that the learned potential OrbMol chose. The DFT code's cutoffs are the middle of a smooth edge, and its single points have its search for lower electronic states. The slab's runs have no spin."}, "known_errors": {"beyond DFT": "This sort of face and adsorbate is unchecked against measurements. In tests of convergence alone, a finer mesh or a higher response cutoff moved the RPA by 0.01 eV (1%) on average.", "the functionals": "This sort of face wasn't checked against measurements. On others r²SCAN+rVV10 mostly bound small adsorbates too strongly, with mean errors of 23% for atoms, radicals and CO on bare metals, 31% for other molecules there and 41% on bare conducting compounds. Against the RPA on its own structures, on Cu, Ru, Mo and TiN, r²SCAN+rVV10 bound molecules more strongly by 0.42 eV on average (44%, in 38 cases), and atoms and radicals by 0.45 eV (12%, in 17). rev-vdW-DF2 did so by 21% and 13%. In 70 random cases, two searches that were at least as thorough as this one differed by over 0.05 eV in five (by up to 1.2 eV, or about 50%), and in a sixth only one of them found a minimum with the molecule whole. So a lower structure is missed in a few per cent or more. In 25 cases, 1.3 to 2 times the area moved the energy by 0.02 eV on average (1%), and 0.19 at most. On ten metallic faces two more held layers moved CO's and O's energies by 0.06 eV on average (2%), and by 0.13 at most."}, "notes": ["The full, ordered layer is an idealised ending."], "adsorption_energy_eV": {"RPA": -0.45, "r²SCAN+rVV10": -0.63, "rev-vdW-DF2": -0.53, "vdW-DF2": -0.54}, "agreement": "All the methods agree on the sign.", "structure": {"about": "In Å, from the slab's nearest atom, with z along the outward normal.", "cell_ang": [[10.347, 0.0, 0.0], [-5.174, 8.961, 0.0], [0.0, 0.0, 31.0]], "adsorbate": ["C -1.25 -1.39 2.22", "C -2.06 -0.13 2.20", "O -1.45 0.97 2.10", "C -3.48 -0.19 2.27", "C -4.22 0.97 2.22", "C -5.70 1.03 2.23", "O -3.63 2.15 2.13", "H -0.39 -1.27 2.87", "H -0.87 -1.58 1.21", "H -1.83 -2.26 2.53", "H -3.99 -1.14 2.35", "H -6.05 1.40 1.26", "H -6.14 0.04 2.39", "H -6.05 1.72 2.99", "H -2.62 1.92 2.12"], "nearest_atoms_of_the_slab": ["H 0.00 0.00 0.00", "H -2.69 -1.63 -0.01", "H -2.50 1.37 -0.01", "H -5.05 2.91 0.00", "H -7.86 1.34 0.00", "H 0.05 -3.21 0.00", "H -5.10 -0.23 -0.01", "N 0.01 -0.13 -1.01", "N -2.58 -1.63 -1.02", "N -5.15 2.85 -1.01", "N -7.75 1.35 -1.01", "N 0.01 -3.13 -1.01", "N -5.16 -0.15 -1.02", "H -0.03 2.79 0.00", "H -2.59 4.30 0.00", "N -2.58 1.35 -1.02", "H -5.17 -3.15 0.00", "H -7.76 -1.65 0.02", "H -2.59 -4.63 0.02", "Ti -1.71 -0.14 -2.08", "Ti 0.87 -1.62 -2.06", "Ti -6.88 2.85 -2.06", "Ti -1.71 -3.12 -2.07", "Ti -6.89 -0.13 -2.07", "Ti -4.29 1.35 -2.07"]}, "run_times": ["the RPA on PBEsol's orbitals, in the DFT code, 2 runs (120 to 135 atoms): 188 to 199 s each on one H200.", "the RPA on PBEsol's orbitals, for the free adsorbate, in the DFT code (15 atoms): 66 s on one H100."]}